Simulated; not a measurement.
{"formula": "Gd3NbO7", "space_group": "P-1", "property": "orbital make-up of the electronic states", "method": {"name": "r²SCAN, with Löwdin's projections of the states", "program": "our DFT code", "known_error": "In our tests on 61 crystals, our DFT code and VASP agreed within 0.05 eV on a centre and 1 point on a share nine times in ten, but another choice of orbitals often changes a share by 10 to 60% of itself, and typically moves a centre by 0.1 eV, or by 0.3 for an early metal's d and 0.7 for a metal's p."}, "notes": ["Our DFT code projects the states on free atoms' orbitals, made orthogonal by Löwdin's method, and our own script averages over energy, so counts and shares are approximate.", "A shell's centre is the mean energy of the middle 80% of its filled states, over all its element's atoms, and its marks are the means around their 10% and 90% points. Its count includes its share of the bonds, so a formally empty shell has one too.", "What a shell has below the lowest energy that is counted, as in the 2s bands of N, O and F, is left out, so its count can be short.", "r²SCAN puts Gd's filled 4f states about 3 eV too high, and its empty ones too low.", "Energies are from the valence-band top, and states are counted down to −12 eV. A shell may have gaps between its marks, so its centre is a mean and needn't be a level. Weight in a distant band can pull a mark far out, and the centre too.", "The shares of the highest filled and the lowest empty state are means over any states that are degenerate with them. Those within 0.3 eV can differ, since a flatter band nearby can outweigh that state.", "The rest of the states lies in shells that aren't named, such as most elements' outer s, or in no orbital, as between the atoms. Most metals' empty p shells aren't projected on, so their neighbours' counts and shares take in part of that weight.", "The d shell of Gd is wide enough to take in part of the neighbours' states, so its weight in the filled states can be too high.", "These states are calculated without spin–orbit coupling, which would split Gd 4f.", "The remaining notes are on the crystal's structure and ground state.", "In a wide-gap oxide of Ti, V, Nb, Ta, Mo or W, the gap in r²SCAN is typically 0 to 15% below the measured edge of absorption, by our tests.", "r²SCAN can choose the wrong magnetic order, or give one to a crystal that really has none."], "caution": "The crystal's structure or ground state is in some doubt; see the notes after the results.", "structure": {"cell": {"a": 6.41, "b": 6.522, "c": 7.625, "alpha": 73.17, "beta": 89.82, "gamma": 82.61}, "sites": [["Gd", "2i", 0.2613, 0.4645, 0.383], ["Gd", "2i", 0.2609, 0.4597, 0.8898], ["Gd", "2i", 0.4537, 0.9931, 0.7502], ["Nb", "1a", 0, 0, 0], ["Nb", "1b", 0, 0, 0.5], ["O", "2i", 0.0767, 0.6727, 0.1015], ["O", "2i", 0.0788, 0.6796, 0.5567], ["O", "2i", 0.0811, 0.9644, 0.7598], ["O", "2i", 0.2879, 0.0689, 0.0158], ["O", "2i", 0.2889, 0.0699, 0.4504], ["O", "2i", 0.4421, 0.3496, 0.6645], ["O", "2i", 0.4575, 0.3623, 0.1587]], "relaxed_in": "r²SCAN", "starting_structure": "a calculated one from the Alexandria database"}, "values": {"filled_shells": {"Gd 5d": {"electrons_per_atom": 1.2, "centre_eV": -2.52, "lower_mark_eV": -4.0, "upper_mark_eV": -1.0}, "Gd 4f": {"electrons_per_atom": 7.1, "centre_eV": -2.23, "lower_mark_eV": -2.7, "upper_mark_eV": -1.4}, "Nb 4d": {"electrons_per_atom": 2.5, "centre_eV": -3.88, "lower_mark_eV": -5.0, "upper_mark_eV": -2.1}, "O 2p": {"electrons_per_atom": 4.9, "centre_eV": -2.09, "lower_mark_eV": -4.0, "upper_mark_eV": -0.6}}, "shares_within_0.3_eV_of_the_valence_band_top_percent": {"O 2p": 81, "Gd 4f": 13, "Gd 5d": 3, "the rest": 3}, "shares_within_0.3_eV_of_the_conduction_band_bottom_percent": {"Nb 4d": 75, "O 2p": 16, "Gd 5d": 4, "Gd 4f": 2, "the rest": 3}, "shares_of_the_highest_filled_state_percent": {"O 2p": 79, "Gd 4f": 16, "Gd 5d": 2, "the rest": 3}, "shares_of_the_lowest_empty_state_percent": {"Nb 4d": 77, "O 2p": 15, "Gd 5d": 4, "Gd 4f": 3, "the rest": 2}}, "ground_state": {"method": "r²SCAN", "program": "our DFT code", "energy_above_hull_meV_per_atom": 0, "magnetic_order": "ferrimagnetic", "kind_of_order_is_decided_in_this_method": false}, "notes_on_the_results": {"notes": ["The remaining notes are on the crystal's structure and ground state.", "The magnetic order is undecided, since the lowest states are too close to rank with confidence. Its opposed Gd moments are equal, as in an antiferromagnet, and it counts as ferrimagnetic only because no symmetry relates their sites.", "The gap depends on the order: in r²SCAN and on the same k-points, another state, with a net moment of 7.0 μB per formula unit, has a gap that is 0.06 eV narrower."]}, "run_times": {"this_property": ["Our DFT code, r²SCAN single point with density of states (22 atoms, 4×4×4 k-mesh, 648-point k-mesh for the density of states, spin-polarised): 5.9 min on 16 vCPUs (AMD EPYC)."]}}